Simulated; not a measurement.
{"property": "adsorption energy", "adsorbate": "MgCp2", "adsorbate_name": "bis(cyclopentadienyl)magnesium", "adsorbate_formula": "C10H10Mg", "surface": "bare β-Ga₂O₃(010)", "series": ["Adsorption of the compounds MCp2 on bare β-Ga₂O₃(010), changing the central atom M", "Adsorption of MgCp2 on bare oxides, changing the oxide", "Adsorption of MgCp2 on β-Ga₂O₃(010), changing how the surface is ended"], "definition": "The energy of the slab with one adsorbate, less those of the relaxed clean slab and the free adsorbate, so that a negative one means binding. It has no zero-point, thermal or spin–orbit term.", "method": "Plane-wave PAW DFT, with a dipole correction and Gaussian smearing of 0.01 eV, extrapolated to none. r²SCAN+rVV10 relaxed the slabs at a cutoff of 570 eV with the Γ point. rev-vdW-DF2, RPBE-D3, HSE06-D3 and ωB97M-V are self-consistent single points on those structures, at 510 eV (570 for ωB97M-V). D3 is the dftd3 library's, with zero damping for RPBE and Becke–Johnson damping for HSE06. The free adsorbate is in a box, at Γ, relaxed from a conformer that the learned potential OrbMol chose. The DFT code's cutoffs are the middle of a smooth edge, and its single points have its search for lower electronic states. The slab's runs have no spin, and that with the adsorbate was tested for a magnetic state.", "slab": "The slab was cut from the bulk crystal, with 6 planes, of which the lowest 2 are held. Its back is bare and relaxed. Its cell has 48 Ga and 72 O, and one adsorbate on one side, which is 0.73 per nm².", "search": "The learned potential PET-MAD with D3 and another learned potential proposed poses from 240 starts and 48 further moves. DFT took a few steps in 14 trials, and went on to relax 4. The search was for the whole molecule, and didn't look for its reactions, whose products may lie much lower. A further search with PET-MAD, from 80 more starts, let the molecule's ligands slip on its metal, and DFT's trials include its best whole poses. Starts were put in contact, so a barrier may lie between the gas and a structure here.", "known_errors": "Against 25 measured energies of small molecules on bare MgO, TiO₂ and ZnO, r²SCAN+rVV10 passed our check. It missed them by 0.12 eV on average (20% of their mean), always binding too strongly, and changes between like cases by 0.08 eV (23%). The other methods' errors in the energies were 9% in rev-vdW-DF2, 17% in RPBE-D3, 24% in HSE06-D3 and 19% in ωB97M-V. None of those adsorbates had Mg, so this case counts as unchecked. In 76 adsorptions of molecules on silicon and, less often, its oxide and nitride, mostly weak ones, the mean differences from our values corrected to CCSD(T) were 8% (0.05 eV) for r²SCAN+rVV10, 10% for rev-vdW-DF2, 12% for ωB97M-V, 15% for RPBE-D3 and 17% for HSE06-D3. In 70 random cases, two searches that were at least as thorough as this one differed by over 0.05 eV in five (by up to 1.2 eV, or about 50%), and in a sixth only one of them found a minimum with the molecule whole. So a lower structure is missed in a few per cent or more. In 25 cases, 1.3 to 2 times the area moved the energy by 0.02 eV on average (1%), and 0.19 at most. In 27 cases on nine crystalline faces, a slab half as thick again moved it by 0.01 eV on average (1%) and 0.08 at most, but on rutile TiO₂(110) the thickness moved it by up to 0.3 eV (12%).", "notes": ["A ligand has slipped or loosened, so that 3 of the molecule's 10 Mg–C bonds are still near a normal length.", "The energies here count from a higher, metastable form."], "doubts": ["Some of these results are doubtful; see the notes after them."], "adsorption_energy_eV": {"r²SCAN+rVV10": -4.17, "rev-vdW-DF2": -3.95, "RPBE-D3": -4.06, "HSE06-D3": -4.39, "ωB97M-V": -4.23}, "agreement": "The 5 functionals agree on the sign. They span 0.44 eV, or 11% of r²SCAN+rVV10's value.", "in_r²SCAN+rVV10": {"geometry": {"about": "A bond here is a distance within 0.4 Å of the sum of two covalent radii, or 0.3 Å with H.", "binding": "Its Mg is bonded to 2 O of the surface; 2 of its C are each bonded to 1 Ga of the surface. Within the adsorbate 6 Mg–C bonds opened. Within the slab 3 Ga–O bonds opened and 2 Ga–O bonds formed.", "bonds_to_the_surface": {"adsorbate Mg (which had bonds to 10 C) to surface O (which had bonds to 2 Ga)": {"ang": [1.96], "bond_index_ICOBI": [0.15]}, "adsorbate Mg (which had bonds to 10 C) to surface O (which had bonds to 3 Ga)": {"ang": [1.98], "bond_index_ICOBI": [0.17]}, "adsorbate C (which had bonds to 2 C, 1 H and 1 Mg) to surface Ga (which had bonds to 4 O)": {"ang": [1.98], "bond_index_ICOBI": [0.58]}, "adsorbate C (which had bonds to 2 C, 1 H and 1 Mg) to surface Ga (which had bonds to 3 O)": {"ang": [2.08], "bond_index_ICOBI": [0.55]}}, "height_of_its_lowest_C_over_the_outermost_O_ang": 1.25, "its_most_changed_bonds_free_and_adsorbed_ang": {"Mg–C": [[2.322, 4.032], [2.322, 3.64], [2.322, 3.507], [2.322, 3.376]], "C–C": [[1.418, 1.493], [1.418, 1.369], [1.418, 1.37], [1.418, 1.461]], "C–H": [[1.08, 1.095], [1.08, 1.092], [1.08, 1.089], [1.08, 1.087]]}, "largest_move_in_the_slab_but_for_H_ang": {"O": 2.24}, "shortest_distance_to_its_periodic_images_ang": 3.86}, "parts_of_the_energy_eV": {"straining_the_slab": 2.38, "straining_the_adsorbate": 4.08, "between_its_periodic_images_without_the_slab": -0.01, "joining_the_two_in_those_shapes": -10.62}, "rVV10's_term_within_the_whole_eV": -0.57, "bader_charges_e": {"net_on_the_adsorbate's_atoms": 0.69, "at_its_closest_bonds_before_and_after": {"surface O (which had bonds to 2 Ga)": [-1.24, -1.41], "adsorbate Mg (which had bonds to 10 C)": [1.71, 1.73], "surface O (which had bonds to 3 Ga)": [-1.25, -1.4], "surface Ga (which had bonds to 4 O)": [1.92, 1.78]}}, "dipole_of_the_free_adsorbate_debye": 0.0, "shift_of_the_vacuum_level_on_adsorption_eV": -0.86, "other_relaxed_structures": [{"binding": "Its Mg is bonded to 2 O of the surface; 2 of its C are each bonded to 1 Ga of the surface. Within the adsorbate 5 Mg–C bonds opened.", "closest_bonds": ["adsorbate Mg (which had bonds to 10 C) to surface O (which had bonds to 2 Ga), 1.92 Å", "adsorbate Mg (which had bonds to 10 C) to surface O (which had bonds to 3 Ga), 2.01 Å"], "energy_from_the_same_zero_eV": -3.3}], "structure": {"about": "In Å, from the slab's nearest atom, with z along the outward normal.", "cell_ang": [[11.595, 0.0, 0.0], [-2.913, 11.854, 0.0], [0.0, 0.0, 29.0]], "adsorbate": ["Mg -1.14 0.36 1.55", "C 1.88 1.53 1.96", "C 2.18 0.29 2.68", "C 1.13 -0.02 3.49", "C 0.15 1.04 3.40", "C 0.61 1.99 2.50", "H 2.64 2.29 1.75", "H 3.08 -0.29 2.53", "H 1.03 -0.91 4.09", "H -0.73 1.13 4.02", "H 0.18 2.95 2.27", "C -3.39 -2.45 3.36", "C -3.92 -1.89 2.23", "C -2.83 -1.51 1.35", "C -1.58 -1.81 2.10", "C -1.97 -2.42 3.28", "H -3.96 -2.86 4.18", "H -4.96 -1.69 2.00", "H -3.01 -0.58 0.78", "H -0.59 -1.92 1.67", "H -1.30 -2.88 3.98"], "nearest_atoms_of_the_slab": ["O 0.00 0.00 0.00", "O -2.54 1.57 0.86", "Ga -2.69 -2.69 -0.24", "Ga 1.71 0.76 0.04", "O 0.13 3.57 0.06", "O 3.31 4.20 0.41", "Ga -4.29 1.57 0.10", "O -5.46 0.22 0.10", "O 3.23 -0.34 -0.13", "O 0.28 -4.18 0.01", "Ga -1.49 2.82 -0.14", "O -3.90 -2.23 -1.62", "Ga 4.66 3.35 -0.36", "O -1.26 -2.02 -1.46", "O -2.58 -4.44 -0.02", "Ga -0.88 -0.09 -1.67", "O -5.49 -4.23 -0.01", "O 1.76 1.83 -1.51", "Ga 0.29 -3.13 -1.47", "Ga 3.15 -2.17 -0.44", "O -1.22 1.79 -1.70", "O -3.83 1.90 -1.68", "Ga 1.16 3.67 -1.43", "Ga -5.51 -3.15 -1.45", "O 4.49 1.97 -1.57"]}}, "orbital_levels_from_the_vacuum_eV": {"about": "A thin slab's edges differ from a thick crystal's, and may be those of either face. An empty level within 1.2 eV of the vacuum is left out.", "r²SCAN+rVV10": {"clean_slab_over_the_whole_zone": {"highest_filled": -6.41, "lowest_empty": -4.49}, "free_adsorbate": {"highest_filled": -5.53}, "with_the_adsorbate_on_the_mesh": {"highest_filled": -5.56, "lowest_empty": -3.57, "shares_of_those_on_the_adsorbate": [0.0, 0.03]}}, "HSE06": {"clean_slab_over_the_whole_zone": {"highest_filled": -7.19, "lowest_empty": -4.08}, "free_adsorbate": {"highest_filled": -5.96}, "with_the_adsorbate_on_the_mesh": {"highest_filled": -6.36, "lowest_empty": -3.19, "shares_of_those_on_the_adsorbate": [0.0, 0.03]}}}, "notes_on_the_results": {"doubts": ["It counts as whole, but has 6 Mg–C bonds stretched by over 18%, and so has gone part of the way to a reaction."]}, "runs_below": "They are those on the slab with its adsorbate, and any that ran out of memory. The references' had like inputs, and are left out with their warnings. The first steps were stopped after six on purpose, which the DFT code can call a failure.", "run_times": ["relaxations with a learned potential, and not DFT (141 atoms): 51 s on one shared H100.", "search for poses with the learned potential PET-MAD-S 1.6.0 and D3, 2 runs (141 atoms): 1,440 to 1,678 s each on 16 vCPUs (AMD EPYC).", "r²SCAN+rVV10 first steps from several poses in the DFT code, 4 runs (141 atoms): 366 to 1,206 s each on 8 vCPUs (AMD EPYC, Intel Xeon).", "r²SCAN+rVV10 relaxation, 4 runs (141 atoms): 288 to 522 s each on 8 vCPUs (AMD EPYC, Intel Xeon).", "r²SCAN+rVV10 single point, 2 runs (141 atoms): 234 to 299 s each on 8 vCPUs (AMD EPYC).", "rev-vdW-DF2 and RPBE single points (141 atoms): 41 s on 8 vCPUs (AMD EPYC).", "HSE06 single point (141 atoms): 380 s on 8 vCPUs (AMD EPYC).", "run in the DFT code that needed more memory: 894 s on 8 vCPUs (Intel Xeon).", "ωB97M-V single point (141 atoms): 631 s on 16 vCPUs (AMD EPYC)."]}